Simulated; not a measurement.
{"formula": "TlFe2AuBr8", "space_group": "P-1", "property": "magnetic ground state among collinear orders", "method": {"name": "r²SCAN+U+rVV10 (U = 2.5 eV on Fe)", "program": "dft", "known_error": "On oxides and halides with a U in our tests, it told rightly whether a magnet has a net moment or is an antiferromagnet in 158 of 184, missed measured ordered moments by 0.3 μB on average, and gave an order to 10 of 11 that really have none. Its competing phases and elements may have used any of our builds. Put on one zero, their energies agreed within 0.13 meV per atom in nine of ten, but about one magnetic run in fifty ended in another state."}, "notes": ["The moments are spins alone, and a site's is that within a sphere whose radius is about 0.4 of its atom's shortest bond.", "A label such as Br3 counts that element's sites, in the structure's order.", "The values with spin–orbit coupling rest on a further run, with no atom moved and the spins started along c. All the others leave it out.", "In our tests on five chlorides and bromides, the gap in r²SCAN with a U was up to 1.5 eV too narrow."], "caution": "Some of these results are doubtful; see the notes after them.", "structure": {"cell": {"a": 7.171, "b": 7.278, "c": 7.931, "alpha": 78.81, "beta": 88.64, "gamma": 72.17}, "sites": [["Tl", "1a", 0, 0, 0], ["Fe", "2i", 0.3631, 0.3739, 0.7885], ["Au", "1f", 0.5, 0, 0.5], ["Br", "2i", 0.1891, 0.7086, 0.7317], ["Br", "2i", 0.2123, 0.2286, 0.5948], ["Br", "2i", 0.3106, 0.6707, 0.2807], ["Br", "2i", 0.3234, 0.2295, 0.071]], "relaxed_in": "r²SCAN+U+rVV10 (U = 2.5 eV on Fe)", "starting_structure": "a calculated one from the Alexandria database"}, "values": {"magnetic_order": "antiferromagnetic", "kind_of_order_is_decided_in_this_method": true, "net_moment_μB_per_formula_unit": 0.0, "site_moments_μB": {"Fe": [3.86, -3.86], "Br3": [0.13, -0.13], "Br1": [0.14, -0.14], "Br4": [0.14, -0.14], "Br2": [0.09, -0.09]}, "with_spin_orbit": {"sizes_of_spin_moments_μB": {"Fe": 3.86}}, "without_it_on_the_same_k_points": {"sizes_of_spin_moments_μB": {"Fe": 3.86}}, "list_of_orders": [{"order": "the ground state's order (spins opposed in all of the Fe–Fe pairs at 4.84 Å, all at 5.17 Å, all at 5.60 Å and all at 6.12 Å)", "energy_meV_per_magnetic_atom": -10.6}, {"order": "spins opposed in all of the Fe–Fe pairs at 4.84 Å, all at 5.17 Å, none at 5.60 Å and all at 6.12 Å", "energy_meV_per_magnetic_atom": -9.7}, {"order": "spins opposed in none of the Fe–Fe pairs at 4.84 Å, none at 5.17 Å, none at 5.60 Å and all at 6.12 Å", "energy_meV_per_magnetic_atom": -8.5}, {"order": "spins opposed in all of the Fe–Fe pairs at 4.84 Å, none at 5.17 Å, all at 5.60 Å and none at 6.12 Å", "energy_meV_per_magnetic_atom": -6.9}, {"order": "parallel spins", "energy_meV_per_magnetic_atom": 0}]}, "ground_state": {"method": "r²SCAN+U+rVV10", "program": "dft", "energy_above_hull_meV_per_atom": 93}, "notes_on_the_results": {"notes": ["By their coarse meshes of k-points, the list's energies can be several meV off.", "The crystal's relaxation began in space group C2/m with 12 atoms in the primitive cell, and didn't keep that symmetry.", "Spins are opposed in all of the Fe–Fe pairs at 4.84 Å and in all at 5.17 Å. The spins form alternating (001) layers, 3.3 to 4.5 Å apart.", "This is the lowest state found from 32 collinear starts. The list's distances and energies, per Fe, are from rougher runs with fewer k-points, on one structure close to the final one. With the two compared states relaxed and with the full k-points, this state lies 10.4 meV per Fe below parallel spins. The list leaves out further states, from −6.1 up.", "Parallel spins gain 197 meV per Fe by a distortion that changes the crystal's symmetry, to which an opposed order led, and the comparison allows for that."]}}